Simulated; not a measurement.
{"formula": "Ag2PtBr6", "space_group": "R-3", "property": "band gap", "method": {"name": "HSE06, without phonons or spin–orbit coupling, but for the values that name the coupling", "program": "dft", "known_error": "In our tests on nine compounds of Pd, Pt or Ir without moments, none an oxide, fluoride or chloride, HSE06 missed the measured gap by 0.3 eV on average, either way."}, "notes": ["HSE06's band edges were sought on its k-mesh, at points where the ground state's bands lie at or near their edges, and where its own levels pointed to a narrower gap. So a place that symmetry doesn't fix is usually taken from those bands, and is only rough.", "The change that spin–orbit coupling makes to the gap is from HSE06 made self-consistent with it.", "Coordinates of k are in the reciprocal axes of the conventional cell."], "structure": {"cell": {"a": 6.852, "c": 17.29}, "sites": [["Ag", "6c", 0, 0, 0.301], ["Pt", "3a", 0, 0, 0], ["Br", "18f", 0.0348, 0.3115, 0.0834]], "relaxed_in": "r²SCAN+rVV10", "starting_structure": "a calculated one, made by putting other elements into a structure from the Materials Project or the Crystallography Open Database and relaxing it with the learned potential PET-OMat"}, "values": {"band_gap_eV": 2.06, "gap_type": "indirect", "valence_top_at": "near k = (0, 0, 0.75)", "conduction_bottom_at": "zone-boundary point k = (0, 0.5, 1)", "least_direct_gap_eV": 2.17, "least_direct_gap_at": "zone-boundary point k = (0, 0.5, 1)", "band_gap_with_spin_orbit_eV": 2.04, "least_direct_gap_with_spin_orbit_eV": 2.18}, "ground_state": {"method": "r²SCAN+rVV10", "program": "dft", "energy_above_hull_meV_per_atom": 0, "band_gap_eV": 1.18, "band_gap_with_spin_orbit_eV": 1.18, "magnetic_order": "none"}, "run_times": {"this_property": ["HSE06 single point with band energies, 2 runs (9 atoms): 12 s (16 k-points, bands at 2 k-points) and 25 s (4×4×4 k-mesh, bands at 4 k-points) on 16 vCPUs (AMD EPYC).", "HSE06+SOC single point with band energies (9 atoms, 16 k-points, bands at 2 k-points): 72 s on 16 vCPUs (AMD EPYC).", "Together these used 29 vCPU-minutes."]}}